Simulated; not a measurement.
{"formula": "BiI", "space_group": "C2/m", "property": "band gap under pressure", "method": {"name": "r²SCAN+rVV10, from cells of slightly less and more volume with the shape and atoms relaxed, at 0 K", "program": "dft", "known_error": "In our tests of r²SCAN on nine mostly stiff crystals without moments, the gap's dE/d ln V was on average 1.0 eV from the measured one and its dE/dP 7 meV per GPa, though a soft crystal's error per GPa can be many times that."}, "notes": ["Its molecules, chains or layers are only weakly bound to one another, so the modulus, and any slope per GPa, is rough.", "The remaining notes are on the crystal's structure and ground state.", "Without spin–orbit coupling, the gap in r²SCAN+rVV10 of a compound of Pb, Bi or Po can be far wider than the real one, as it is in PbTe and Bi₂Te₃.", "With spin–orbit coupling a gap in r²SCAN+rVV10 is usually too narrow, so it needn't be nearer the real one than the gap without."], "caution": "Some of these results are doubtful; see the notes after them.", "structure": {"cell": {"a": 14.805, "b": 4.363, "c": 10.571, "beta": 108.4}, "sites": [["Bi", "4i", 0.1772, 0, 0.4898], ["Bi", "4i", 0.2065, 0, 0.7896], ["I", "4i", 0.1354, 0, 0.1192], ["I", "4i", 0.4511, 0, 0.2739]], "relaxed_in": "r²SCAN+rVV10", "starting_structure": "a measured one from the Crystallography Open Database"}, "values": {"gap_slope_with_pressure_meV_per_GPa": -45.0, "gap_slope_with_log_volume_eV": 0.71, "least_direct_gap_slope_with_log_volume_eV": 0.55, "hydrostatic_bulk_modulus_GPa": 15.8}, "ground_state": {"method": "r²SCAN+rVV10", "program": "dft", "energy_above_hull_meV_per_atom": 12, "band_gap_eV": 0.99, "band_gap_with_spin_orbit_eV": 0.0, "magnetic_order": "none"}, "notes_on_the_results": {"notes": ["With 2% less and more volume (steps of 0.02 in ln V), and the shape and atoms relaxed, the pressure changes by +0.34 and −0.29 GPa, which is a bulk modulus of 15.8 GPa. Each 1% of volume changes a by 0.42%, b by 0.15% and c by 0.38%, and the angles too.", "The r²SCAN+rVV10 gap changes by −16 meV when squeezed and by +12 meV when stretched, so dE/d ln V is 0.71 eV and dE/dP is −45.0 meV per GPa.", "The least direct gap changes by −12 meV when squeezed and by +10 meV when stretched, so its dE/d ln V is 0.55 eV and its dE/dP is −34.6 meV per GPa.", "A slope of under 1 eV in the volume is within the method's error, so even its sign is unsure.", "Spin–orbit coupling closes the gap in r²SCAN+rVV10, so these values, which leave it out, may be far off."]}, "run_times": {"this_property": ["r²SCAN+rVV10 relaxation in a fixed cell, 9 runs (8 atoms, 120 k-points): from 8 s (1 step) to 24 s (6 steps) on 16 vCPUs (AMD EPYC), summing to 2.4 min.", "r²SCAN+rVV10 single point with band energies, 3 runs (8 atoms, 80 k-points): from 8 s (bands at 60 k-points) to 9 s (bands at 37 k-points) on 16 vCPUs (AMD EPYC), summing to 26 s.", "Together these used 45 vCPU-minutes."]}}